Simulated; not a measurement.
{"formula": "Hg3ReF6", "space_group": "C2/m", "property": "electric field gradients and quadrupole couplings", "method": {"name": "r²SCAN+rVV10", "program": "dft", "known_error": "These runs use the DFT code's usual PAW data, as the ground state did."}, "notes": ["The gradients are for atoms at rest. Vzz is the tensor's principal value of largest size. A coupling is the size of eQVzz/h, for the isotope's tabulated quadrupole moment Q (Stone, IAEA, INDC(NDS)-0833, 2021). A site's number counts its element's sites in the structure's order.", "Spin–orbit coupling is left out, which can move the gradients at and beside Hg and Re. In our tests it moved some heavy elements' by next to nothing, and Bi's in Bi₂Se₃ by over half.", "The gradients are those of the magnetic state, whose order, uneven filling of the orbitals or slight distortion can give a site a gradient or an asymmetry that the structure's symmetry forbids. Where it makes a site's atoms differ, the largest is given. An NQR line leaves out the hyperfine field of that order, which would split it.", "The remaining notes are on the crystal's structure and ground state.", "Without a U, r²SCAN+rVV10 can turn an insulating oxide or halide with moments into a metal.", "The magnetic orders were compared without spin–orbit coupling, which is strong on Re, and can change which is lowest.", "r²SCAN+rVV10 can give a metal moments that are too large, or that the real one lacks, and can choose the wrong order."], "caution": "Some of these results are doubtful; see the notes after them.", "values": {"sites": {"Hg1": {"Vzz_1e21_V_per_m2": 34.9, "asymmetry": 0.04, "Vzz_axis": "at 90° to its shortest bond (to Hg)", "isotope": "201Hg", "quadrupole_coupling_size_MHz": 327, "highest_NQR_line_MHz": 163}, "Hg2": {"Vzz_1e21_V_per_m2": 32.1, "asymmetry": 0.06, "Vzz_axis": "at 90° to its shortest bond (to Hg)", "isotope": "201Hg", "quadrupole_coupling_size_MHz": 300, "highest_NQR_line_MHz": 150}, "Re": {"Vzz_1e21_V_per_m2": -27.8, "asymmetry": 0.11, "isotope": "187Re", "quadrupole_coupling_size_MHz": 1305, "highest_NQR_line_MHz": 391}, "F1": {"Vzz_1e21_V_per_m2": 11.2, "asymmetry": 0.12}, "F2": {"Vzz_1e21_V_per_m2": 8.76, "asymmetry": 0.88}}}, "structure": {"cell": {"a": 5.044, "b": 8.775, "c": 7.543, "beta": 102.28}, "sites": [["Hg", "2a", 0, 0, 0], ["Hg", "4g", 0, 0.3319, 0], ["Re", "2d", 0, 0.5, 0.5], ["F", "4i", 0.2604, 0, 0.6679], ["F", "8j", 0.2007, 0.3502, 0.6487]], "relaxed_in": "r²SCAN+rVV10", "starting_structure": "a calculated one, made by putting other elements into a structure from the Materials Project or the Crystallography Open Database and relaxing it with the learned potential PET-OMat"}, "ground_state": {"method": "r²SCAN+rVV10", "program": "dft", "energy_above_hull_meV_per_atom": 0, "magnetic_order": "ferromagnetic", "kind_of_order_is_decided_in_this_method": false}, "notes_on_the_results": {"notes": ["At Re, F1 and F2, a coarser mesh of k-points may change the gradient by up to a quarter, or by 0.04 × 10²¹ V/m² where it is small.", "We haven't compared a gradient at Hg1 and Hg2 with measurement, so the known error doesn't cover it.", "Where the asymmetry is near 1, Vzz's sign and axis say little.", "The remaining notes are on the crystal's structure and ground state.", "The crystal's relaxation began in space group P-31m with 10 atoms in the primitive cell, and didn't keep that symmetry.", "The magnetic order is undecided, since the lowest states are too close to rank with confidence."]}, "run_times": {"this_property": ["r²SCAN+rVV10 single point with electric field gradients, 3 runs (20 atoms, 648 k-points, spin-polarised): 2.5 to 5.3 min each on 16 vCPUs (Intel Xeon), summing to 13 min.", "r²SCAN+rVV10 search for the lowest filling of the orbitals with electric field gradients (20 atoms, 648 k-points, spin-polarised): 14 min on 16 vCPUs (Intel Xeon).", "r²SCAN+rVV10 single point with electric field gradients on a coarser k-mesh as a check, 3 runs (20 atoms, 280 k-points, spin-polarised): 92 s to 1.8 min each on 16 vCPUs (Intel Xeon), summing to 5.0 min.", "r²SCAN+rVV10 search for the lowest filling of the orbitals with electric field gradients on a coarser k-mesh as a check (20 atoms, 280 k-points, spin-polarised): 3.5 min on 16 vCPUs (Intel Xeon).", "Together these used 9.3 vCPU-hours."]}}